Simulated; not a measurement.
{"series": "Ions by the loss of Me from MMe3(CF3), in the gas", "what_changes": "the central atom, M", "about": "These values are gathered from the members' own records, and the series may have further members that aren't given here. A pair of members is compared in the methods that have both. The methods disagree on it if two put it in opposite orders, each by more than any stated margin, and it's otherwise too close to tell if one is within that margin. Signs are counted likewise. A percentage is null where the mean size is within the margin. Agreement between methods doesn't show that they're right.", "quantities": [{"quantity": "the threshold at 0 K of dissociative attachment, with the electron on what is lost, in eV", "methods_and_checks": ["A threshold is the least energy that an electron has to bring for the parts at rest, with no barrier or resonance calculated, and a negative one means that the step gives out energy. Single points in PySCF, in a triple-zeta basis with diffuse functions (quadruple zeta for CCSD(T)), on ωB97X-D3(BJ) structures, with a shared spin–orbit shift and, unless the value is vertical, zero-point energy. A member may never have been made. Each ion has the lowest form that any start reached. Other isomers weren't searched for, and may lie lower. Thresholds of attachment aren't checked against measurements."], "members": [{"member": "e⁻ + SiMe3(CF3) → SiMe2(CF3) + CH3⁻", "ωB97M-V": 4.04, "PBE0-D3(BJ)": 3.93, "r²SCAN-D4": 3.82, "B2GP-PLYP-D3(BJ)": 3.97, "CCSD(T)": 3.96}, {"member": "e⁻ + GeMe3(CF3) → GeMe2(CF3) + CH3⁻", "ωB97M-V": 3.43, "PBE0-D3(BJ)": 3.46, "r²SCAN-D4": 3.34, "B2GP-PLYP-D3(BJ)": 3.5}, {"member": "e⁻ + SnMe3(CF3) → SnMe2(CF3) + CH3⁻", "ωB97M-V": 2.96, "PBE0-D3(BJ)": 2.98, "r²SCAN-D4": 2.83, "B2GP-PLYP-D3(BJ)": 3.0}], "agreement": {"margin": 0.05, "all methods": {"on_each_member's_sign": {"agree": 3, "disagree": 0}, "on_each_pair's_order": {"agree": 3, "disagree": 0}}, "PBE0-D3(BJ) against ωB97M-V": {"on_each_member's_sign": {"agree": 3, "disagree": 0}, "on_each_pair's_order": {"agree": 3, "disagree": 0}, "mean_difference": -0.02, "mean_absolute_difference_as_percent_of_the_mean_size": 1.5, "mean_absolute_difference_in_changes_between_members_as_percent_of_their_mean_size": 13.0}, "r²SCAN-D4 against ωB97M-V": {"on_each_member's_sign": {"agree": 3, "disagree": 0}, "on_each_pair's_order": {"agree": 3, "disagree": 0}, "mean_difference": -0.147, "mean_absolute_difference_as_percent_of_the_mean_size": 4.2, "mean_absolute_difference_in_changes_between_members_as_percent_of_their_mean_size": 12.0}, "B2GP-PLYP-D3(BJ) against ωB97M-V": {"on_each_member's_sign": {"agree": 3, "disagree": 0}, "on_each_pair's_order": {"agree": 3, "disagree": 0}, "mean_difference": 0.0133, "mean_absolute_difference_as_percent_of_the_mean_size": 1.7, "mean_absolute_difference_in_changes_between_members_as_percent_of_their_mean_size": 13.0}}}, {"quantity": "the threshold at 0 K of dissociative ionisation, in eV", "methods_and_checks": ["A threshold is the least energy that an electron has to bring for the parts at rest, with no barrier or resonance calculated, and a negative one means that the step gives out energy. Single points in PySCF, in a triple-zeta basis with diffuse functions (quadruple zeta for CCSD(T)), on ωB97X-D3(BJ) structures, with a shared spin–orbit shift and, unless the value is vertical, zero-point energy. A member may never have been made. Each ion has the lowest form that any start reached. Other isomers weren't searched for, and may lie lower. The check that follows covers only the members that are marked as within it. On 16 measured thresholds of dissociative ionisation (of halomethanes, three hydrides and three carbonyls), ωB97M-V is off by a mean of 0.25 eV (2.1%), which passes the limit of 3% that was set beforehand, as do its trends."], "members": [{"member": "e⁻ + SiMe3(CF3) → SiMe2(CF3)⁺ + CH3 + 2 e⁻", "ωB97M-V": 11.21, "PBE0-D3(BJ)": 11.13, "r²SCAN-D4": 11.02, "B2GP-PLYP-D3(BJ)": 11.16, "CCSD(T)": 11.33}, {"member": "e⁻ + GeMe3(CF3) → GeMe2(CF3)⁺ + CH3 + 2 e⁻", "ωB97M-V": 10.7, "PBE0-D3(BJ)": 10.59, "r²SCAN-D4": 10.5, "B2GP-PLYP-D3(BJ)": 10.68}, {"member": "e⁻ + SnMe3(CF3) → SnMe2(CF3)⁺ + CH3 + 2 e⁻", "ωB97M-V": 10.16, "PBE0-D3(BJ)": 10.01, "r²SCAN-D4": 9.9, "B2GP-PLYP-D3(BJ)": 10.08}], "agreement": {"margin": 0.05, "all methods": {"on_each_member's_sign": {"agree": 3, "disagree": 0}, "on_each_pair's_order": {"agree": 3, "disagree": 0}}, "PBE0-D3(BJ) against ωB97M-V": {"on_each_member's_sign": {"agree": 3, "disagree": 0}, "on_each_pair's_order": {"agree": 3, "disagree": 0}, "mean_difference": -0.113, "mean_absolute_difference_as_percent_of_the_mean_size": 1.1, "mean_absolute_difference_in_changes_between_members_as_percent_of_their_mean_size": 6.7}, "r²SCAN-D4 against ωB97M-V": {"on_each_member's_sign": {"agree": 3, "disagree": 0}, "on_each_pair's_order": {"agree": 3, "disagree": 0}, "mean_difference": -0.217, "mean_absolute_difference_as_percent_of_the_mean_size": 2.0, "mean_absolute_difference_in_changes_between_members_as_percent_of_their_mean_size": 6.7}, "B2GP-PLYP-D3(BJ) against ωB97M-V": {"on_each_member's_sign": {"agree": 3, "disagree": 0}, "on_each_pair's_order": {"agree": 3, "disagree": 0}, "mean_difference": -0.05, "mean_absolute_difference_as_percent_of_the_mean_size": 0.5, "mean_absolute_difference_in_changes_between_members_as_percent_of_their_mean_size": 5.7}}}, {"quantity": "the threshold at 0 K of dissociative attachment, with the electron on what remains, in eV", "methods_and_checks": ["A threshold is the least energy that an electron has to bring for the parts at rest, with no barrier or resonance calculated, and a negative one means that the step gives out energy. Single points in PySCF, in a triple-zeta basis with diffuse functions (quadruple zeta for CCSD(T)), on ωB97X-D3(BJ) structures, with a shared spin–orbit shift and, unless the value is vertical, zero-point energy. A member may never have been made. Each ion has the lowest form that any start reached. Other isomers weren't searched for, and may lie lower. Thresholds of attachment aren't checked against measurements."], "members": [{"member": "e⁻ + SiMe3(CF3) → SiMe2(CF3)⁻ + CH3", "ωB97M-V": 2.28, "PBE0-D3(BJ)": 2.3, "r²SCAN-D4": 2.15, "B2GP-PLYP-D3(BJ)": 2.28, "CCSD(T)": 2.22}, {"member": "e⁻ + GeMe3(CF3) → GeMe2(CF3)⁻ + CH3", "ωB97M-V": 1.4, "PBE0-D3(BJ)": 1.47, "r²SCAN-D4": 1.26, "B2GP-PLYP-D3(BJ)": 1.44}, {"member": "e⁻ + SnMe3(CF3) → SnMe2(CF3)⁻ + CH3", "ωB97M-V": 0.66, "PBE0-D3(BJ)": 0.69, "r²SCAN-D4": 0.44, "B2GP-PLYP-D3(BJ)": 0.6}], "agreement": {"margin": 0.05, "all methods": {"on_each_member's_sign": {"agree": 3, "disagree": 0}, "on_each_pair's_order": {"agree": 3, "disagree": 0}}, "PBE0-D3(BJ) against ωB97M-V": {"on_each_member's_sign": {"agree": 3, "disagree": 0}, "on_each_pair's_order": {"agree": 3, "disagree": 0}, "mean_difference": 0.04, "mean_absolute_difference_as_percent_of_the_mean_size": 2.8, "mean_absolute_difference_in_changes_between_members_as_percent_of_their_mean_size": 3.1}, "r²SCAN-D4 against ωB97M-V": {"on_each_member's_sign": {"agree": 3, "disagree": 0}, "on_each_pair's_order": {"agree": 3, "disagree": 0}, "mean_difference": -0.163, "mean_absolute_difference_as_percent_of_the_mean_size": 11.3, "mean_absolute_difference_in_changes_between_members_as_percent_of_their_mean_size": 5.6}, "B2GP-PLYP-D3(BJ) against ωB97M-V": {"on_each_member's_sign": {"agree": 3, "disagree": 0}, "on_each_pair's_order": {"agree": 3, "disagree": 0}, "mean_difference": -0.00667, "mean_absolute_difference_as_percent_of_the_mean_size": 2.3, "mean_absolute_difference_in_changes_between_members_as_percent_of_their_mean_size": 6.2}}}]}